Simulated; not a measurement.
{"formula": "Ba3Ti2VO8", "space_group": "P-3m1", "property": "infrared spectrum", "method": {"name": "r²SCAN+U (U = 1.4 eV on Ti and 1 eV on V), from the harmonic vibrations at Γ and the Born charges, with those charges from Berry phases, and with the electronic permittivity in HSE06", "program": "dft", "known_error": "In our tests of r²SCAN on 200 measured infrared and Raman lines of 41 crystals, half of the frequencies were within 1.6% and nine in ten within 7%, soft ones worst, but no intensity was compared with a measurement; none of those tests was on a magnet."}, "notes": ["In our tests HSE06's electronic permittivity was 5% below the measured one in MnO, and 7 to 25% below PBEsol+U's in four oxides.", "By symmetry, the optical modes are 5A1g + 6Eg, seen in Raman spectra alone; 6A2u + 7Eu, seen in infrared spectra alone; and A1u + A2g, seen in neither.", "Only a few kinds of bond are examined in naming a mode's motion, so it may also stretch others.", "The magnetic order has less symmetry than the atoms, and the modes are averaged over its domains, so any splitting that it causes is left out.", "The lines are at their harmonic, transverse frequencies, and a negative one is imaginary. Stability away from Γ wasn't calculated. Intensities are areas, averaged over directions and for a mole of the formula as it's written. A relative one has the largest as 100, and is null where symmetry forbids the line. Brackets give the direction of the field that is absorbed. Only the main shares of the kinetic energy are given.", "The remaining notes are on the crystal's structure and ground state.", "In our tests on oxides, the gap in r²SCAN with a U missed measured ones by 0.5 eV on average, and was about as often too wide as too narrow.", "r²SCAN+U can choose the wrong magnetic order, or give one to a crystal that really has none."], "caution": "Some of these results are doubtful; see the notes after them.", "structure": {"cell": {"a": 5.8, "c": 7.472}, "sites": [["Ba", "1a", 0, 0, 0], ["Ba", "2d", "1/3", "2/3", 0.3502], ["Ti", "2d", "1/3", "2/3", 0.7807], ["V", "1b", 0, 0, 0.5], ["O", "2d", "1/3", "2/3", 0.0187], ["O", "6i", 0.1666, 0.8334, 0.6811]], "relaxed_in": "r²SCAN+U (U = 1.4 eV on Ti and 1 eV on V)", "starting_structure": "a calculated one from the Alexandria database"}, "values": {"infrared_active_lines": 13, "strongest_line_cm-1": null, "as_calculated_for_the_unstable_structure": {"strongest_line_cm-1": 683, "its_intensity_km_per_mol": 4519, "total_intensity_km_per_mol": 11292, "highest_polar_longitudinal_frequency_cm-1": 898, "lines": [{"frequency_cm-1": -74, "symmetry": "Eu (⊥ c)", "relative_intensity": 8, "raman_active": false, "kinetic_energy": "O 69%, Ba 30%"}, {"frequency_cm-1": 91, "symmetry": "Eg", "relative_intensity": null, "raman_active": true, "kinetic_energy": "Ba 85%"}, {"frequency_cm-1": 97, "symmetry": "Eu (⊥ c)", "relative_intensity": 2, "raman_active": false, "kinetic_energy": "Ba 80%, O 19%"}, {"frequency_cm-1": 99, "symmetry": "A2u (∥ c)", "relative_intensity": 2, "raman_active": false, "kinetic_energy": "Ba 91%"}, {"frequency_cm-1": 108, "symmetry": "A1g", "relative_intensity": null, "raman_active": true, "kinetic_energy": "Ba 88%"}, {"frequency_cm-1": 124, "symmetry": "Eg", "relative_intensity": null, "raman_active": true, "kinetic_energy": "O 89%", "motion": "turns TiO₄ groups"}, {"frequency_cm-1": 135, "symmetry": "A2g", "relative_intensity": null, "raman_active": false, "kinetic_energy": "O 100%", "motion": "turns TiO₄ groups"}, {"frequency_cm-1": 137, "symmetry": "Eu (⊥ c)", "relative_intensity": 12, "raman_active": false, "kinetic_energy": "O 46%, Ba 29%"}, {"frequency_cm-1": 163, "symmetry": "Eg", "relative_intensity": null, "raman_active": true, "kinetic_energy": "O 66%, Ti 29%", "motion": "shifts TiO₄ groups"}, {"frequency_cm-1": 165, "symmetry": "A2u (∥ c)", "relative_intensity": 9, "raman_active": false, "kinetic_energy": "Ba 44%, O 26%, V 23%"}, {"frequency_cm-1": 183, "symmetry": "A1u", "relative_intensity": null, "raman_active": false, "kinetic_energy": "O 100%", "motion": "turns TiO₄ groups"}, {"frequency_cm-1": 236, "symmetry": "A1g", "relative_intensity": null, "raman_active": true, "kinetic_energy": "O 51%, Ti 40%", "motion": "shifts TiO₄ groups"}, {"frequency_cm-1": 256, "symmetry": "Eu (⊥ c)", "relative_intensity": 8, "raman_active": false, "kinetic_energy": "O 58%, V 42%"}, {"frequency_cm-1": 292, "symmetry": "A2u (∥ c)", "relative_intensity": 8, "raman_active": false, "kinetic_energy": "V 64%, Ti 18%", "motion": "stretches V–O"}, {"frequency_cm-1": 301, "symmetry": "Eg", "relative_intensity": null, "raman_active": true, "kinetic_energy": "O 90%", "motion": "bends TiO₄ groups"}, {"frequency_cm-1": 309, "symmetry": "Eu (⊥ c)", "relative_intensity": 2, "raman_active": false, "kinetic_energy": "O 42%, V 37%, Ti 20%", "motion": "stretches V–O"}, {"frequency_cm-1": 342, "symmetry": "Eu (⊥ c)", "relative_intensity": 11, "raman_active": false, "kinetic_energy": "O 78%, Ti 22%", "motion": "bends TiO₄ groups"}, {"frequency_cm-1": 354, "symmetry": "Eg", "relative_intensity": null, "raman_active": true, "kinetic_energy": "O 76%, Ti 24%", "motion": "bends TiO₄ groups"}, {"frequency_cm-1": 378, "symmetry": "A2u (∥ c)", "relative_intensity": 8, "raman_active": false, "kinetic_energy": "O 68%, Ti 26%", "motion": "bends TiO₄ groups"}, {"frequency_cm-1": 400, "symmetry": "A1g", "relative_intensity": null, "raman_active": true, "kinetic_energy": "O 81%, Ti 17%", "motion": "bends TiO₄ groups"}, {"frequency_cm-1": 683, "symmetry": "Eu (⊥ c)", "relative_intensity": 100, "raman_active": false, "kinetic_energy": "O 70%, Ti 30%", "motion": "stretches Ti–O antisymmetrically"}, {"frequency_cm-1": 691, "symmetry": "Eg", "relative_intensity": null, "raman_active": true, "kinetic_energy": "O 71%, Ti 29%", "motion": "stretches Ti–O antisymmetrically"}, {"frequency_cm-1": 739, "symmetry": "A2u (∥ c)", "relative_intensity": 47, "raman_active": false, "kinetic_energy": "O 78%, Ti 22%", "motion": "stretches Ti–O"}, {"frequency_cm-1": 771, "symmetry": "A1g", "relative_intensity": null, "raman_active": true, "kinetic_energy": "O 81%, Ti 19%", "motion": "stretches Ti–O"}, {"frequency_cm-1": 779, "symmetry": "A1g", "relative_intensity": null, "raman_active": true, "kinetic_energy": "O 84%, Ti 16%", "motion": "stretches Ti–O"}, {"frequency_cm-1": 795, "symmetry": "A2u (∥ c)", "relative_intensity": 32, "raman_active": false, "kinetic_energy": "O 91%", "motion": "stretches Ti–O"}]}}, "ground_state": {"method": "r²SCAN+U", "program": "dft", "energy_above_hull_meV_per_atom": 26, "magnetic_order": "antiferromagnetic"}, "notes_on_the_results": {"notes": ["No line or strength counts as a value, since the structure is unstable.", "The Born charges, as means over directions and each element's atoms, are 2.82 for Ba, 3.75 for Ti, 1.87 for V and −2.23 for O. A line's dipole needn't follow from the mean Born charges, since their principal values run from −4.52 to −1.32 for O.", "An imaginary frequency means that in r²SCAN+U the crystal would distort along that vibration. Moving the atoms along the vibration at 74i cm⁻¹ would lower the space group to Cm or C2, or further, depending on how its components are combined.", "The remaining notes are on the crystal's structure and ground state.", "The lowest calculated mixture of competing phases rests on the fitted energy of V, with which that metal's compounds are usually off by 0.1 eV for each of its atoms, and seldom by over 0.3. Alloys and other metal-rich compounds of V are left out in r²SCAN+U, and one of them might lower the mixture."]}, "run_times": {"this_property": ["r²SCAN+U finite-difference Γ-point phonons with their ground state (28 atoms, 45 k-points, spin-polarised): 7.7 min on 16 vCPUs (AMD EPYC).", "r²SCAN+U single point with Berry-phase polarisation, 27 runs (28 atoms, 5×5×5 k-mesh, spin-polarised): 35 s to 4.3 min each on 16 vCPUs, summing to 47 min.", "HSE06 single point (28 atoms, 12 k-points, spin-polarised): 72 s on 16 vCPUs (Intel Xeon).", "HSE06 DFPT permittivity and Born charges with their ground state (28 atoms, 12 k-points, spin-polarised): 19 min on 32 vCPUs (Intel Xeon).", "Together these used 25 vCPU-hours."]}}